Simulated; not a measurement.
{"series": "S on As's site in BAs, at each charge, as a scatterer of heat", "what_changes": "the charge", "about": "These values are gathered from the members' own records, and the series may have further members that aren't given here. A pair of members is compared in the methods that have both. The methods disagree on it if two put it in opposite orders, each by more than any stated margin, and it's otherwise too close to tell if one is within that margin. Signs are counted likewise. A percentage is null where the mean size is within the margin. Agreement between methods doesn't show that they're right.", "quantities": [{"quantity": "the thermal resistivity that 1e20 defects per cm³ add at 300 K, in m K/kW", "methods_and_checks": ["Each value is from VASP's force constants in that method, our T-matrix for one defect, and phono3py's Boltzmann equation, with our own sum over the three lowest branches. HSE06 and PBEsol take part of their force constants from r²SCAN, so the three aren't independent. Scattering by free carriers is left out, and for dopants that give them the measured added resistivity is typically four times r²SCAN's. For other impurities r²SCAN's is typically off by a factor of 1.6, either way. Both missed our pass mark of 1.5. Defects nearly always lower the conductivity, so the tally of signs says little here."], "members": [{"member": "a charge of +1", "r²SCAN": 3.38, "HSE06": 3.24, "PBEsol": 3.36}, {"member": "a charge of 0", "note": "It's rough in HSE06 and PBEsol, for a reason that its own record gives. ", "r²SCAN": 5.46, "HSE06": 5.43, "PBEsol": 5.95}], "agreement": {"all methods": {"on_each_member's_sign": {"agree": 2, "disagree": 0}, "on_each_pair's_order": {"agree": 1, "disagree": 0}}, "HSE06 against r²SCAN": {"on_each_member's_sign": {"agree": 2, "disagree": 0}, "on_each_pair's_order": {"agree": 1, "disagree": 0}, "mean_difference": -0.085, "mean_absolute_difference_as_percent_of_the_mean_size": 1.9, "mean_absolute_difference_in_changes_between_members_as_percent_of_their_mean_size": 5.3}, "PBEsol against r²SCAN": {"on_each_member's_sign": {"agree": 2, "disagree": 0}, "on_each_pair's_order": {"agree": 1, "disagree": 0}, "mean_difference": 0.235, "mean_absolute_difference_as_percent_of_the_mean_size": 5.8, "mean_absolute_difference_in_changes_between_members_as_percent_of_their_mean_size": 24.5}}}, {"quantity": "the fall in the conductivity, as a mean over directions, at 300 K with 1e20 defects per cm³, in per cent", "methods_and_checks": ["Each value is from VASP's force constants in that method, our T-matrix for one defect, and phono3py's Boltzmann equation, with our own sum over the three lowest branches. HSE06 and PBEsol take part of their force constants from r²SCAN, so the three aren't independent. Scattering by free carriers is left out, and for dopants that give them the measured added resistivity is typically four times r²SCAN's. For other impurities r²SCAN's is typically off by a factor of 1.6, either way. Both missed our pass mark of 1.5. Defects nearly always lower the conductivity, so the tally of signs says little here."], "members": [{"member": "a charge of +1", "r²SCAN": 83.0, "HSE06": 84.0, "PBEsol": 80.8}, {"member": "a charge of 0", "note": "It's rough in HSE06 and PBEsol, for a reason that its own record gives. ", "r²SCAN": 88.8, "HSE06": 89.8, "PBEsol": 88.1}], "agreement": {"margin": 1.0, "all methods": {"on_each_member's_sign": {"agree": 2, "disagree": 0}, "on_each_pair's_order": {"agree": 1, "disagree": 0}}, "HSE06 against r²SCAN": {"on_each_member's_sign": {"agree": 2, "disagree": 0}, "on_each_pair's_order": {"agree": 1, "disagree": 0}, "mean_difference": 1.0, "mean_absolute_difference_as_percent_of_the_mean_size": 1.2, "mean_absolute_difference_in_changes_between_members_as_percent_of_their_mean_size": 0.0}, "PBEsol against r²SCAN": {"on_each_member's_sign": {"agree": 2, "disagree": 0}, "on_each_pair's_order": {"agree": 1, "disagree": 0}, "mean_difference": -1.45, "mean_absolute_difference_as_percent_of_the_mean_size": 1.7, "mean_absolute_difference_in_changes_between_members_as_percent_of_their_mean_size": 25.9}}}, {"quantity": "the guest's mean stiffness against being moved alone, as a change in per cent from that of the atom that it replaces", "methods_and_checks": ["Each value is from VASP's force constants in that method, our T-matrix for one defect, and phono3py's Boltzmann equation, with our own sum over the three lowest branches. HSE06 and PBEsol take part of their force constants from r²SCAN, so the three aren't independent. Scattering by free carriers is left out, and for dopants that give them the measured added resistivity is typically four times r²SCAN's. For other impurities r²SCAN's is typically off by a factor of 1.6, either way. Both missed our pass mark of 1.5."], "members": [{"member": "a charge of +1", "r²SCAN": -27.0, "HSE06": -23.0, "PBEsol": -23.0}, {"member": "a charge of 0", "note": "It's rough in HSE06 and PBEsol, for a reason that its own record gives. ", "r²SCAN": -30.0, "HSE06": -29.0, "PBEsol": -36.0}], "agreement": {"margin": 2.0, "all methods": {"on_each_member's_sign": {"agree": 2, "disagree": 0}, "on_each_pair's_order": {"agree": 1, "disagree": 0}}, "HSE06 against r²SCAN": {"on_each_member's_sign": {"agree": 2, "disagree": 0}, "on_each_pair's_order": {"agree": 1, "disagree": 0}, "mean_difference": 2.5, "mean_absolute_difference_as_percent_of_the_mean_size": 8.8, "mean_absolute_difference_in_changes_between_members_as_percent_of_their_mean_size": 100.0}, "PBEsol against r²SCAN": {"on_each_member's_sign": {"agree": 2, "disagree": 0}, "on_each_pair's_order": {"agree": 1, "disagree": 0}, "mean_difference": -1.0, "mean_absolute_difference_as_percent_of_the_mean_size": 17.5, "mean_absolute_difference_in_changes_between_members_as_percent_of_their_mean_size": 333.3}}}]}